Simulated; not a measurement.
{"material": "ZrO2 with Y on 6.25% of the cation sites and Nb on 6.25% of the cation sites, as a (001) film at -2% biaxial strain", "series": ["Fluorite oxides with 2 Y on cation sites and 2 Nb on cation sites, in a cell of 32 formula units, as a (001) film at -2% strain: the host changes", "ZrO2 with 2 Y on cation sites and 2 Nb on cation sites, in a cell of 32 formula units, as a (001) film: the strain changes", "ZrO2 with 2 X on cation sites and 2 Nb on cation sites, in a cell of 32 formula units, as a (001) film at -2% strain: the element X changes"], "method": "Plane-wave PAW DFT in our DFT code, with static nuclei, in a neutral periodic cell of 32 formula units, Zr28Y2Nb2O64. Structures were searched with the learned potential PET-MAD, which also proposed the steps, and relaxed on r²SCAN+rVV10's forces at the k-point (¼, ¼, ¼). Values in r²SCAN, PBEsol and LDA are each relaxed again in that functional, on its own lattice, and HSE06's are single points on the r²SCAN+rVV10 structures. Energies, gaps and charges are taken on four k-points that include Γ, after a search for lower electronic states, which also tries spin in the main method, and in the others if the gap is narrow. A gap is between the last filled and the first empty level there, a defect's included. The smooth cutoff is centred at 570 eV, or 510 eV in HSE06. The film is a bulk cell with no surfaces, whose plane is held at this strain from the same composition's stress-free polar phase (positive is tensile). It can stretch and shear out of that plane. The polar phase's long axis is a, its polar and spacer layers alternate along b, and its polar axis is c. Space groups are those of the pure oxides. Each phase was tested for a plateau by relaxing its atoms further, towards 0.001 eV/Å, and then its cell if they moved, and any fall of over 0.5 meV per formula unit was kept. The cations are in one fixed quasi-random arrangement. Coordinations are Hoppe's effective ones, with their weighted bond lengths. The search for the tetragonal phase leans against forms in which Hf and Zr lose their eighth bond, and of two searches for a sevenfold phase, one that keeps it whole is preferred to one that half collapses. Each rival phase is clamped to the same plane, in the lowest of the orientations that fit it best. The polar phase has the film's named orientation, and is listed again in its own lowest one, which is the fair match for its rivals. Lattices are in the first one's axes. The orientations that are tried follow the pure phase's shape and symmetry, so with dopants or vacancies an untried one can lie lower. The other methods keep the main one's orientations, which needn't be their lowest, as the functionals differ in how far they favour a denser one. A phase that wasn't found may last in an orientation that fits less well. Two cells' levels are lined up by the mean electrostatic potential at their O atoms. There is no vibrational, surface or interface energy.", "known_errors": ["The checks against measurements give mean differences, for r²SCAN+rVV10 unless another method is named. Our marks were set beforehand. A value's is in brackets, and changes between compositions or stresses have to be within 50% of their size, with 80% going the right way.", "The polar phase's lattice constants, against measured ones of HfO2 with Ce, Y or Zr and of ZrO2: 0.6% off on 16 values (mark 1%). This met our marks.", "The HSE06 gap, against a film of Hf0.5Zr0.5O2: 6% too high on 1 value (mark 10%). This met our marks.", "The tetragonal phase's energy over the monoclinic's at 0 K, against the heats of that change in hot HfO2 and ZrO2: 28% too high on 2 values (mark 30%); the change is 98% off. This missed our marks.", "Whether the dopants with which one lab found a high remanent polarisation (Y, La, Sr, Ba, Nd, Sm and Er) favour polar over monoclinic HfO2, at 6.25%, more than those with a low one (Al, Ga, In, Mg, Co and Ni): 42 of 42 pairs go the right way. This met our marks. The order within either group wasn't tested.", "Which way HfO2's phases move with more Y, Sr, Ba, Mg or Ce, against experiment: 5 of 6 go the right way. This met our marks. The wrong one is Mg's.", "Other dopants weren't checked, nor the effects of vacancies or strain.", "VASP's r²SCAN+rVV10 differs by 6% on 23 energies (of 36 meV per formula unit on average).", "In undoped crystals, on 33 energies (of 47 meV per formula unit on average), the differences from the RPA are 6% for r²SCAN+rVV10, 33% for r²SCAN, 13% for PBEsol, 35% for LDA and 50% for HSE06.", "A doped cell's stress-free phases are searched twice, the second time harder. So a lower form may remain.", "Another quasi-random arrangement of the dopants changed 84 energies between phases by 24% on average, and 28 meV per formula unit at most."], "energy_over_the_polar_phase_meV_per_formula_unit": {"monoclinic (P2₁/c)": {"r²SCAN+rVV10": -19.9, "r²SCAN": -34.8, "PBEsol": -35.9, "LDA": -22.0, "HSE06": -42.3, "methods_agree_on_the_sign": "yes"}, "antipolar orthorhombic (Pbca)": {"r²SCAN+rVV10": -41.3, "r²SCAN": -35.2, "PBEsol": -37.4, "LDA": -42.0, "HSE06": -30.7, "methods_agree_on_the_sign": "yes"}, "tetragonal (P4₂/nmc)": {"r²SCAN+rVV10": -1.6, "r²SCAN": 2.9, "PBEsol": -0.8, "LDA": -18.9, "HSE06": 3.6, "methods_agree_on_the_sign": "no"}, "best-oriented polar": {"r²SCAN+rVV10": -22.5, "r²SCAN": -20.7, "PBEsol": -21.5, "LDA": -23.7, "HSE06": -19.5, "methods_agree_on_the_sign": "yes"}}, "lowest_of_these": {"r²SCAN+rVV10": "antipolar", "r²SCAN": "antipolar or monoclinic (within 2 meV)", "PBEsol": "antipolar or monoclinic (within 2 meV)", "LDA": "antipolar", "HSE06": "monoclinic"}, "changes": {"from": "ZrO2 with Y on 6.25% of the cation sites and Nb on 6.25% of the cation sites, as a (001) film at 0% biaxial strain", "the monoclinic (P2₁/c) phase's energy over that of the polar phase in the film's named orientation, in meV per formula unit": {"r²SCAN+rVV10": 4.0, "r²SCAN": 1.8, "PBEsol": 5.2, "LDA": 7.4, "HSE06": 3.8, "methods_agree_on_the_sign": "too close to tell"}, "the antipolar orthorhombic (Pbca) phase's energy over that of the polar phase in the film's named orientation, in meV per formula unit": {"r²SCAN+rVV10": -29.3, "r²SCAN": -28.0, "PBEsol": -27.9, "LDA": -29.9, "HSE06": -26.3, "methods_agree_on_the_sign": "yes"}, "the tetragonal (P4₂/nmc) phase's energy over that of the polar phase in the film's named orientation, in meV per formula unit": {"r²SCAN+rVV10": -17.8, "r²SCAN": -14.5, "PBEsol": -19.4, "LDA": -29.0, "HSE06": -15.3, "methods_agree_on_the_sign": "yes"}, "the best-oriented polar phase's energy over that of the polar phase in the film's named orientation, in meV per formula unit": {"r²SCAN+rVV10": -22.5, "r²SCAN": -20.7, "PBEsol": -21.5, "LDA": -23.7, "HSE06": -19.5, "methods_agree_on_the_sign": "yes"}, "the polar phase's gap, in eV": {"r²SCAN+rVV10": 0.02, "r²SCAN": 0.0, "PBEsol": 0.01, "LDA": 0.01, "HSE06": 0.02, "methods_agree_on_the_sign": "too close to tell"}, "the polar phase's last filled and first empty levels, in eV": {"HSE06": [0.02, 0.05]}}, "phases": {"polar orthorhombic (Pca2₁)": {"search": "PET-MAD relaxed 17 starts, of which 17 kept this phase, and r²SCAN+rVV10 refined 1.", "r²SCAN+rVV10": {"a_b_c_A": [5.17, 4.968, 5.161], "angles_deg": [89.7, 89.9, 90.0], "volume_per_cation_site_A3": 33.14, "by_element": {"Y": {"coordination": 6.8, "bond_A": 2.242, "bader_charge_e": 2.24}, "Zr": {"coordination": 6.7, "bond_A": 2.131, "bader_charge_e": 2.69}, "Nb": {"coordination": 6.6, "bond_A": 2.035, "bader_charge_e": 2.88}, "O": {"coordination": 3.4, "bond_A": 2.125, "bader_charge_e": -1.33}}, "mean_anion_shifts_from_fluorite_A": {"tetragonal_along_a": 0.344, "polar_along_c": 0.303, "antipolar_along_c": 0.297}, "mean_stress_in_the_plane_GPa": -9.5, "rms_shift_from_the_pure_phase_A": 0.08}, "r²SCAN": {"a_b_c_A": [5.187, 4.979, 5.174], "angles_deg": [89.7, 89.9, 90.0]}, "PBEsol": {"a_b_c_A": [5.156, 4.957, 5.151], "angles_deg": [89.7, 89.9, 90.0]}, "LDA": {"a_b_c_A": [5.112, 4.923, 5.115], "angles_deg": [89.7, 89.9, 90.0]}, "gap_eV": {"r²SCAN+rVV10": 3.61, "r²SCAN": 3.6, "PBEsol": 3.17, "LDA": 3.19, "HSE06": 4.71}}, "monoclinic (P2₁/c)": {"search": "PET-MAD relaxed 20 starts, of which 20 kept this phase, and r²SCAN+rVV10 refined 4.", "r²SCAN+rVV10": {"a_b_c_A": [5.17, 4.968, 5.362], "angles_deg": [97.8, 90.0, 90.0], "volume_per_cation_site_A3": 34.12, "by_element": {"Y": {"coordination": 6.7, "bond_A": 2.231, "bader_charge_e": 2.23}, "Zr": {"coordination": 6.6, "bond_A": 2.124, "bader_charge_e": 2.68}, "Nb": {"coordination": 6.3, "bond_A": 2.027, "bader_charge_e": 2.88}, "O": {"coordination": 3.3, "bond_A": 2.12, "bader_charge_e": -1.33}}, "mean_stress_in_the_plane_GPa": -9.3}, "r²SCAN": {"a_b_c_A": [5.187, 4.979, 5.406], "angles_deg": [98.0, 90.0, 90.0]}, "PBEsol": {"a_b_c_A": [5.156, 4.957, 5.378], "angles_deg": [98.2, 90.0, 90.0]}, "LDA": {"a_b_c_A": [5.112, 4.923, 5.322], "angles_deg": [98.2, 90.0, 90.0]}, "gap_eV": {"r²SCAN+rVV10": 3.67, "r²SCAN": 3.63, "PBEsol": 3.17, "LDA": 3.21, "HSE06": 4.74}, "last_filled_and_first_empty_levels'_shifts_from_the_polar_phase_eV": {"HSE06": [-0.12, -0.08]}}, "antipolar orthorhombic (Pbca)": {"search": "PET-MAD relaxed 19 starts, of which 19 kept this phase, and r²SCAN+rVV10 refined 1.", "r²SCAN+rVV10": {"a_b_c_A": [5.17, 4.968, 5.267], "volume_per_cation_site_A3": 33.82, "by_element": {"Y": {"coordination": 6.8, "bond_A": 2.267, "bader_charge_e": 2.25}, "Zr": {"coordination": 6.8, "bond_A": 2.149, "bader_charge_e": 2.69}, "Nb": {"coordination": 6.6, "bond_A": 2.052, "bader_charge_e": 2.88}, "O": {"coordination": 3.4, "bond_A": 2.143, "bader_charge_e": -1.34}}, "mean_stress_in_the_plane_GPa": 0.5}, "r²SCAN": {"a_b_c_A": [5.187, 4.979, 5.277]}, "PBEsol": {"a_b_c_A": [5.156, 4.957, 5.256]}, "LDA": {"a_b_c_A": [5.112, 4.923, 5.218]}, "gap_eV": {"r²SCAN+rVV10": 3.59, "r²SCAN": 3.58, "PBEsol": 3.15, "LDA": 3.17, "HSE06": 4.69}, "last_filled_and_first_empty_levels'_shifts_from_the_polar_phase_eV": {"HSE06": [-0.14, -0.16]}}, "tetragonal (P4₂/nmc)": {"search": "PET-MAD relaxed 18 starts, of which 18 kept this phase, and r²SCAN+rVV10 refined 1.", "r²SCAN+rVV10": {"a_b_c_A": [5.17, 4.968, 5.215], "volume_per_cation_site_A3": 33.48, "by_element": {"Y": {"coordination": 7.8, "bond_A": 2.304, "bader_charge_e": 2.26}, "Zr": {"coordination": 6.7, "bond_A": 2.148, "bader_charge_e": 2.7}, "Nb": {"coordination": 4.3, "bond_A": 1.919, "bader_charge_e": 2.84}, "O": {"coordination": 3.2, "bond_A": 2.14, "bader_charge_e": -1.34}}, "mean_stress_in_the_plane_GPa": -3.3, "rms_shift_from_the_pure_phase_A": 0.12, "share_of_Hf_and_Zr_with_eight_bonds_of_those_that_vacancies_allow": 1}, "r²SCAN": {"a_b_c_A": [5.187, 4.979, 5.245], "angles_deg": [90.1, 89.9, 90.0]}, "PBEsol": {"a_b_c_A": [5.156, 4.957, 5.185]}, "LDA": {"a_b_c_A": [5.112, 4.923, 5.099]}, "gap_eV": {"r²SCAN+rVV10": 3.72, "r²SCAN": 3.75, "PBEsol": 3.27, "LDA": 3.23, "HSE06": 4.82}, "last_filled_and_first_empty_levels'_shifts_from_the_polar_phase_eV": {"HSE06": [-0.09, 0.02]}}, "best-oriented polar": {"search": "PET-MAD relaxed 18 starts, of which 18 kept this phase, and r²SCAN+rVV10 refined 2.", "r²SCAN+rVV10": {"a_b_c_A": [5.17, 4.968, 5.294], "volume_per_cation_site_A3": 33.99, "by_element": {"Y": {"coordination": 6.8, "bond_A": 2.26, "bader_charge_e": 2.25}, "Zr": {"coordination": 6.7, "bond_A": 2.144, "bader_charge_e": 2.69}, "Nb": {"coordination": 6.4, "bond_A": 2.041, "bader_charge_e": 2.88}, "O": {"coordination": 3.3, "bond_A": 2.139, "bader_charge_e": -1.34}}, "mean_stress_in_the_plane_GPa": -0.7}, "r²SCAN": {"a_b_c_A": [5.187, 4.979, 5.311]}, "PBEsol": {"a_b_c_A": [5.156, 4.957, 5.28]}, "LDA": {"a_b_c_A": [5.112, 4.923, 5.237], "angles_deg": [90.0, 89.9, 90.0]}, "gap_eV": {"r²SCAN+rVV10": 3.59, "r²SCAN": 3.6, "PBEsol": 3.16, "LDA": 3.18, "HSE06": 4.69}, "last_filled_and_first_empty_levels'_shifts_from_the_polar_phase_eV": {"HSE06": [-0.04, -0.06]}}, "non-polar orthorhombic (Pbcn)": {"not_found": "It wasn't found without stress, so it wasn't tried as a film."}}, "r²SCAN+rVV10_structure_of_the_polar_phase": {"cell_A": [[10.34, 0.0, 0.0], [0.0, 9.935, 0.0], [0.02, 0.05, 10.323]], "fractional_positions": {"Y": "0.0128 0.0083 0.0027; 0.5136 0.5058 0.5015", "Zr": "0.0165 0.0091 0.5001; 0.9842 0.2416 0.2521; 0.9850 0.2401 0.7490; 0.0149 0.5096 0.0003; 0.0164 0.5086 0.4994; 0.9836 0.7406 0.2519; 0.9823 0.7398 0.7493; 0.2350 0.0105 0.2488; 0.2334 0.0107 0.7502; 0.2642 0.2396 0.9971; 0.2668 0.2391 0.4974; 0.2344 0.5090 0.7518; 0.2679 0.7427 0.9970; 0.2646 0.7417 0.5011; 0.5158 0.0096 0.0019; 0.5150 0.0081 0.4981; 0.4863 0.2413 0.2524; 0.4841 0.2383 0.7506; 0.5160 0.5090 0.9991; 0.4848 0.7400 0.2493; 0.7354 0.0106 0.2503; 0.7370 0.0094 0.7533; 0.7661 0.2429 0.0020; 0.7666 0.2402 0.5013; 0.7337 0.5118 0.2494; 0.7338 0.5091 0.7499; 0.7672 0.7410 0.9978; 0.7653 0.7400 0.4991", "Nb": "0.2335 0.5113 0.2478; 0.4839 0.7405 0.7481", "O": "0.1340 0.1547 0.1302; 0.1205 0.1458 0.3760; 0.1311 0.1461 0.6242; 0.1256 0.1532 0.8705; 0.0685 0.4205 0.1919; 0.1896 0.4147 0.4240; 0.0674 0.4118 0.6816; 0.1872 0.4157 0.9360; 0.1379 0.6446 0.1291; 0.1192 0.6453 0.3745; 0.1329 0.6445 0.6250; 0.1182 0.6459 0.8762; 0.0697 0.9102 0.1953; 0.1880 0.9124 0.4363; 0.0684 0.9091 0.6804; 0.1916 0.9092 0.9273; 0.3815 0.1124 0.1254; 0.3698 0.0954 0.3747; 0.3812 0.1018 0.6251; 0.3702 0.1022 0.8760; 0.3116 0.3512 0.1891; 0.4339 0.3241 0.4291; 0.3180 0.3419 0.6772; 0.4332 0.3388 0.9333; 0.3783 0.5999 0.1272; 0.3582 0.6054 0.3681; 0.3824 0.6131 0.6345; 0.3715 0.6067 0.8742; 0.3212 0.8436 0.1733; 0.4372 0.8328 0.4350; 0.3213 0.8370 0.6882; 0.4418 0.8355 0.9243; 0.6316 0.1472 0.1262; 0.6190 0.1444 0.3752; 0.6313 0.1403 0.6267; 0.6167 0.1475 0.8777; 0.5645 0.4121 0.1814; 0.6917 0.4068 0.4254; 0.5690 0.4088 0.6945; 0.6866 0.4169 0.9371; 0.6289 0.6475 0.1223; 0.6236 0.6521 0.3710; 0.6286 0.6543 0.6319; 0.6150 0.6514 0.8713; 0.5655 0.9132 0.1850; 0.6858 0.9138 0.4370; 0.5613 0.9036 0.6908; 0.6868 0.9159 0.9373; 0.8767 0.1110 0.1322; 0.8697 0.1043 0.3772; 0.8833 0.1020 0.6265; 0.8634 0.1117 0.8723; 0.8207 0.3456 0.1804; 0.9405 0.3350 0.4367; 0.8165 0.3389 0.6814; 0.9392 0.3376 0.9351; 0.8830 0.6075 0.1242; 0.8704 0.6019 0.3751; 0.8801 0.6032 0.6236; 0.8679 0.5978 0.8747; 0.8176 0.8412 0.1789; 0.9349 0.8368 0.4330; 0.8143 0.8396 0.6809; 0.9305 0.8300 0.9227"}}, "run_times": ["one phase's search with PET-MAD, and its r²SCAN+rVV10 relaxations in our DFT code, 3 runs (96 atoms): 204 to 312 s each on 4 vCPUs (AMD EPYC).", "one phase's search with PET-MAD, and its r²SCAN+rVV10 relaxations in our DFT code, 7 runs (96 atoms): 144 to 437 s each on 8 vCPUs (AMD EPYC).", "tighter r²SCAN+rVV10 relaxations of the phases in our DFT code, 6 runs (96 atoms): 42 to 138 s each on 8 vCPUs (AMD EPYC, Intel Xeon).", "one phase's r²SCAN+rVV10 relaxations in our DFT code as a clamped film, with starts and steps from PET-MAD, 5 runs (96 atoms): 122 to 402 s each on 8 vCPUs (AMD EPYC, AMD EPYC 9755, Intel Xeon).", "r²SCAN+rVV10 single points in our DFT code, with a search for lower electronic states and Bader charges (96 atoms): 2,445 s on 8 vCPUs (Intel Xeon).", "the phases, bands and saddle relaxed again in r²SCAN, in our DFT code, with steps from PET-MAD (96 atoms): 3,705 s on 8 vCPUs (Intel Xeon).", "tighter r²SCAN relaxations of the phases in our DFT code (96 atoms): 400 s on 8 vCPUs (AMD EPYC).", "r²SCAN single points in our DFT code, with a search for lower electronic states (96 atoms): 655 s on 8 vCPUs (AMD EPYC 9755).", "the phases, bands and saddle relaxed again in PBEsol, in our DFT code, with steps from PET-MAD (96 atoms): 2,769 s on 8 vCPUs (Intel Xeon).", "tighter PBEsol relaxations of the phases in our DFT code (96 atoms): 334 s on 8 vCPUs (Intel Xeon).", "PBEsol single points in our DFT code, with a search for lower electronic states (96 atoms): 297 s on 8 vCPUs (Intel Xeon).", "the phases, bands and saddle relaxed again in LDA, in our DFT code, with steps from PET-MAD (96 atoms): 1,858 s on 8 vCPUs (Intel Xeon).", "tighter LDA relaxations of the phases in our DFT code (96 atoms): 286 s on 8 vCPUs (Intel Xeon).", "LDA single points in our DFT code, with a search for lower electronic states (96 atoms): 155 s on 8 vCPUs (Intel Xeon).", "HSE06 single points in our DFT code, with a search for lower electronic states (96 atoms): 60 s on one H100."]}